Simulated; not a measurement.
{"formula": "Cu3TaTe4", "space_group": "P-43m", "property": "piezoelectric response", "method": {"name": "r²SCAN+rVV10, from the Berry phases and stresses of strained cells, the Born charges and the vibrations at Γ, at 0 K, with the response to a field in r²SCAN", "program": "dft", "known_error": "In our tests of r²SCAN on three crystals like wurtzite, d₃₃ was 2 to 20% from the measured one, and a soft crystal's coefficients, or those whose electrons' and atoms' parts largely cancel, can be much further off."}, "notes": ["The coefficients are the independent ones of one domain, in Voigt's notation, with x along a and y in the plane of a and b. e is for a held strain, and d for a free crystal.", "The values leave out spin–orbit coupling.", "The remaining notes are on the crystal's structure and ground state.", "r²SCAN+rVV10 puts Cu's and Ag's filled d levels too high, so such a compound's gap is typically 0.6 to 1.1 eV too narrow, and can close."], "structure": {"cell": {"a": 5.902}, "sites": [["Cu", "3c", 0, 0.5, 0.5], ["Ta", "1b", 0.5, 0.5, 0.5], ["Te", "4e", 0.2408, 0.2408, 0.2408]], "relaxed_in": "r²SCAN+rVV10", "starting_structure": "a calculated one from the Materials Project"}, "values": {"largest_longitudinal_e_C_per_m2": 0.11, "largest_longitudinal_d_pC_per_N": 2.1, "largest_shear_d_pC_per_N": 3.7, "size_of_hydrostatic_d_pC_per_N": 0.0, "largest_longitudinal_g_mV_m_per_N": 26.0, "largest_thickness_coupling_k2_percent": 0.2, "largest_shear_thickness_coupling_k2_percent": 0.4, "largest_clamped_film_e31f_C_per_m2": 0.1, "largest_harvesting_figure_GPa": 0.1, "e_C_per_m2": {"e14": -0.09}, "d_pC_per_N": {"d14": -3.7}, "elastic_constants_GPa": {"C11": 69.8, "C12": 22.2, "C44": 25.7}}, "ground_state": {"method": "r²SCAN+rVV10", "program": "dft", "energy_above_hull_meV_per_atom": 0, "magnetic_order": "none"}, "notes_on_the_results": {"notes": ["The longitudinal e is largest in size along [111], at −0.11 C/m². Of that, +0.12 comes from the electrons with the atoms held, and −0.23 from the atoms' shifts, to which the vibration at 226 cm⁻¹ (48% Te, 39% Ta and 13% Cu, by kinetic energy) gives −0.14.", "A plate's most nearly longitudinal thickness vibration has a coupling k² of up to 0.2%, with the plate's normal along [111]. Along it, the static permittivity with the cell held is 9.2, and the stiffness against stretching is 72 GPa. A shear thickness vibration's k² is up to 0.4%, with the normal along [110].", "In a film that its substrate holds in the plane, the transverse coefficient e₃₁,f, which is the charge on its faces for a stretch in the plane, is up to 0.10 C/m² in size, with the film's normal along (x, y, z) = (0.38, 0.38, 0.84). The harvesting figure e₃₁,f²/ε is up to 0.1 GPa, with the normal along (x, y, z) = (0.38, 0.38, 0.84), where the film's relative permittivity is 9.2.", "In size, the largest longitudinal d is 2.1 pC/N, along [111]. The largest voltage coefficient g of a plate with electrodes on its faces, which is d over the free crystal's permittivity, both along its normal, is 26.0 mV m/N, along [111]. The largest shear coefficient of any cut is 3.7 pC/N in size, with the field along [001], and the shear in the plane normal to the field. The crystal isn't polar, so an equal pressure on all sides gives no polarisation."]}, "run_times": {"this_property": ["r²SCAN+rVV10 finite-difference Γ-point phonons with their ground state (8 atoms, 5×5×5 k-mesh): 53 s on 16 vCPUs (AMD EPYC).", "r²SCAN DFPT permittivity and Born charges with their ground state (8 atoms, 5×5×5 k-mesh, 10×10×10 k-mesh for the field's response in a reduced basis): 5.5 min on 4 vCPUs (AMD EPYC).", "r²SCAN+rVV10 single point with Berry-phase polarisation, 3 runs (8 atoms, 6×6×6 k-mesh): 64 s to 2.0 min each on 4 vCPUs (AMD EPYC), summing to 5.0 min.", "Together these used 56 vCPU-minutes."]}}